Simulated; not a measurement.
{"formula": "LaCu", "space_group": "Cmcm", "property": "optical response and colour of a metal", "method": {"name": "r²SCAN", "program": "dft", "known_error": "In our tests on 21 metals, its reflectance near 633 nm missed the measured one by 4 percentage points in the median, but by 19 to 28 in copper, TiN and AuAl₂, and in an earlier test by 38 in VN."}, "notes": ["The spectrum is that of independent particles, without local fields or spin–orbit coupling. The free electrons' damping isn't calculated, but taken as 0.1 eV. The transitions between bands are smeared by 0.1 eV, and their lifetimes, which would smooth peaks and dips, are left out.", "A reflectance is a flat surface's at normal incidence, and the colour is that of its mirror reflection in daylight. They and ε are means over polarisations. The film is free-standing and has that mean ε, and the sunlight is AM1.5G. The sphere is far smaller than the wavelength, and a value for a range is a mean over photon energy.", "r²SCAN puts the filled d bands of Cu too high, so any transitions from them begin too low, in a true metal by some tenths of an eV. These are the figures of the magnetic order that is given, and can change much with that order. The plasma energy and colour can be far off if the moments are false. r²SCAN misplaces the f levels of La, so the transitions from or to them are unreliable.", "The lowest plasmon is taken as the first energy at which ε₁ rises through zero with an ε₂ under 2, or under 5 if that zero is sharp. The strongest peak of energy loss can lie far higher. Over 8 eV ε₁ often grazes zero, so the plasmon can be many eV wide, and another zero could have counted. Its energy hasn't been tested against measurement."], "caution": "The crystal's structure or ground state is in some doubt; see the notes after the results.", "values": {"unscreened_plasma_energy_of_free_electrons_eV": 3.49, "least_unscreened_plasma_energy_over_polarisations_eV": 3.02, "polarisation_of_plasmon_and_onset": "along a", "lowest_plasmon_eV": 11.76, "interband_onset_eV": null, "reflectance_percent": {"450 nm": 43, "550 nm": 61, "633 nm": 63, "650 nm": 64}, "permittivity_at_633_nm": {"ε1": -9.2, "ε2": 15}, "interband_ε2": {"0.5 eV": 74, "0.75 eV": 61, "1 eV": 51, "1.25 eV": 37, "1.5 eV": 24, "2 eV": 14, "3 eV": 8.9, "5 eV": 5.1}, "plasmonic_quality_−ε1/ε2_at_633_nm": 0.63, "colour_CIELAB": {"L*": 82, "a*": -3, "b*": 15, "C*": 16}, "sunlight_absorbed_by_an_opaque_piece_percent": 36, "daylight_through_a_10_nm_film_percent": 34, "width_of_hyperbolic_range_eV": 0.0, "absorption_of_a_small_sphere_in_water_um2_per_um3": {"400 to 700 nm": 25, "700 to 1350 nm": 4.6}, "mean_interband_ε2_from_800_to_2500_nm": 48}, "structure": {"cell": {"a": 4.049, "b": 10.748, "c": 4.59}, "sites": [["La", "4c", 0, 0.1412, 0.25], ["Cu", "4c", 0, 0.4386, 0.25]], "relaxed_in": "r²SCAN", "starting_structure": "a calculated one from the Alexandria database"}, "ground_state": {"method": "r²SCAN", "program": "dft", "energy_above_hull_meV_per_atom": 14, "magnetic_order": "ferromagnetic", "kind_of_order_is_decided_in_this_method": false}, "notes_on_the_results": {"notes": ["The free electrons' plasma energy is 3.49 eV (3.7 along a, 3.0 along b and 3.7 along c). The plasmon is given for light polarised along a, where the crystal conducts best. With the transitions between bands, the lowest plasmon lies at 11.76 eV, where that polarisation's ε₁ rises through zero and ε₂, with the free electrons' part, is 0.65.", "For light polarised along a, the ε₂ of the transitions between bands is already over 1 at 0.3 eV, the lowest energy that is looked at, so no onset is given. A clear window, in which it stays under 1 just above the plasmon, is looked for only where the plasmon lies under 5 eV.", "At 633 nm, by axis, ε is −13 + 14i along a, −9.6 + 18i along b and −5.0 + 12i along c. Depending on the polarisation, it reflects 70% along a, 64% along b and 56% along c, a contrast of 15 points by the unrounded values.", "The absorption of a small sphere of it in water has no strong, clear peak between 0.5 and 5 eV, but rises to 104 μm² per μm³ by 5 eV. The sphere's plasmon needs ε₁ near −3.5 and a small ε₂.", "From 2.74 eV to 3.99 eV, ε₁ is negative for one polarisation and positive for another, and that is the widest of several such stretches. But to count as hyperbolic it has to be larger in size than ε₂ in both, and no such range is 0.05 eV wide. Within that stretch it comes nearest at 3.20 eV, where ε is −0.54 + 7.8i along a, −3.0 + 9.2i along b and 1.4 + 8.1i along c.", "The remaining notes are on the crystal's structure and ground state.", "The crystal lies 14 meV per atom above another structure of this formula, one from the Materials Project in space group Pnma.", "The magnetic order is undecided, since the lowest states are too close to rank with confidence. DFT often gives a metal weak moments that the real one lacks, so this one's may not be real."]}, "run_times": {"this_property": ["r²SCAN single point with independent-particle optics (4 atoms, 2,112 k-points, 1,056-point k-mesh for the optics, 84 bands, k·p interpolation between the k-points, spin-polarised): 73 s on 16 vCPUs (AMD EPYC)."]}}